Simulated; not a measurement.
{"formula": "Ba5GeBi2", "space_group": "Pnma", "property": "band gap under pressure", "method": {"name": "r²SCAN+rVV10, from cells of slightly less and more volume with the shape and atoms relaxed, at 0 K", "program": "dft", "known_error": "In our tests of r²SCAN on nine mostly stiff crystals without moments, the gap's dE/d ln V was on average 1.0 eV from the measured one and its dE/dP 7 meV per GPa, though a soft crystal's error per GPa can be many times that."}, "notes": ["The slopes leave out spin–orbit coupling, which can change them.", "The remaining notes are on the crystal's structure and ground state.", "Without spin–orbit coupling, the gap in r²SCAN+rVV10 of a compound of Pb, Bi or Po can be far wider than the real one, as it is in PbTe and Bi₂Te₃.", "With spin–orbit coupling a gap in r²SCAN+rVV10 is usually too narrow, so it needn't be nearer the real one than the gap without."], "caution": "Some of these results are doubtful; see the notes after them.", "values": {"gap_slope_with_pressure_meV_per_GPa": 28.8, "gap_slope_with_log_volume_eV": -0.71, "least_direct_gap_slope_with_log_volume_eV": -1.15, "hydrostatic_bulk_modulus_GPa": 24.8}, "structure": {"cell": {"a": 14.163, "b": 10.52, "c": 8.98}, "sites": [["Ba", "4c", -0.0001, 0.25, 0.0587], ["Ba", "4c", 0.2003, 0.25, 0.6474], ["Ba", "4c", 0.2846, 0.25, 0.1697], ["Ba", "8d", 0.0742, 0.5264, 0.319], ["Ge", "4c", 0.0112, 0.25, 0.4408], ["Bi", "8d", 0.1685, 0.006, 0.9368]], "relaxed_in": "r²SCAN+rVV10", "starting_structure": "a guess, made by putting other elements into another crystal's structure, and relaxing or resizing it with learned potentials"}, "ground_state": {"method": "r²SCAN+rVV10", "program": "dft", "energy_above_hull_meV_per_atom": 0, "band_gap_eV": 0.7, "band_gap_with_spin_orbit_eV": 0.47, "magnetic_order": "none"}, "notes_on_the_results": {"notes": ["With 2% less and more volume (steps of 0.02 in ln V), and the shape and atoms relaxed, the pressure changes by +0.52 and −0.48 GPa, which is a bulk modulus of 24.8 GPa. Each 1% of volume changes a by 0.46%, b by 0.17% and c by 0.37%.", "The r²SCAN+rVV10 gap changes by +12 meV when squeezed and by −17 meV when stretched, so dE/d ln V is −0.71 eV and dE/dP is 28.8 meV per GPa.", "The least direct gap changes by +21 meV when squeezed and by −25 meV when stretched, so its dE/d ln V is −1.15 eV and its dE/dP is 46.3 meV per GPa.", "A slope of under 1 eV in the volume is within the method's error, so even its sign is unsure.", "The remaining notes are on the crystal's structure and ground state.", "The ground state's band edges weren't searched for again with spin–orbit coupling, so its gap with that may be too wide."]}, "run_times": {"this_property": ["r²SCAN+rVV10 relaxation in a fixed cell, 6 runs (32 atoms, 36 k-points): from 16 s (1 step) to 1.9 min (5 steps) on 16 vCPUs, summing to 4.3 min.", "r²SCAN+rVV10 single point with band energies, 3 runs (32 atoms, 24 k-points, bands at 35 k-points): 29 to 34 s each on 16 vCPUs (AMD EPYC), summing to 97 s.", "Together these used 94 vCPU-minutes."]}}